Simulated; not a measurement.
{"formula": "NaGaThCl6", "space_group": "P4_2nm", "property": "spin–orbit splittings at the band edges", "method": {"name": "r²SCAN with spin–orbit coupling", "program": "dft", "known_error": "In our tests on 11 semiconductors with no atom heavier than tellurium, r²SCAN's split-off energies were typically 5% under the measured ones (in Carrier and Wei, arXiv:cond-mat/0403409), while its gaps are usually too narrow, and its spin splittings have had only one test against measurement (Sakano et al., arXiv:1205.3005)."}, "notes": ["The bands, and so the gap, were made self-consistent with spin–orbit coupling, with no atom moved.", "Coordinates of k are in the reciprocal axes of the conventional cell.", "The remaining notes are on the crystal's structure and ground state.", "The gap of a halide in r²SCAN+rVV10 is typically 25 to 35% too narrow, by our tests."], "values": {"r²SCAN_gap_without_the_coupling_eV": 3.69, "r²SCAN_gap_with_the_coupling_eV": 3.59, "valence_top_at": "near k = (0.44, 0, 0.08)", "conduction_bottom_at": "near k = (0.21, 0.17, 0.33)", "valence_spin_splitting_meV": 7, "conduction_spin_splitting_meV": 15}, "structure": {"cell": {"a": 6.562, "c": 12.738}, "sites": [["Na", "2a", 0, 0, 0], ["Ga", "2a", 0, 0, 0.3319], ["Th", "2a", 0, 0, 0.6666], ["Cl", "4c", 0.1885, 0.1885, 0.8277], ["Cl", "4c", 0.2005, 0.2005, 0.5142], ["Cl", "4c", 0.2099, 0.2099, 0.1578]], "relaxed_in": "r²SCAN+rVV10", "starting_structure": "a calculated one from the Alexandria database"}, "ground_state": {"method": "r²SCAN+rVV10", "program": "dft", "energy_above_hull_meV_per_atom": 102, "magnetic_order": "none"}, "notes_on_the_results": {"notes": ["Without the coupling, neither edge is a threefold level that lies clear of the other bands, so no split-off energy is given.", "Spins at the valence edge: the band's two branches lie 7.4 meV apart. The edge lies 0.073 Å⁻¹ from X, where time reversal makes them meet, and 13 meV higher than the band there. That is more than the splitting, so the edge has been moved by something else, and no linear coefficient describes it.", "Spins at the conduction edge: the band's two branches lie 15 meV apart. The edge is a valley away from the k-points at which time reversal makes them meet, so it has no linear coefficient."]}, "run_times": {"this_property": ["r²SCAN single point, 2 runs (18 atoms): 17 s (16 k-points) and 40 s (64 k-points) on 4 vCPUs (Intel Xeon).", "r²SCAN single point with band energies (18 atoms, 16 k-points, bands at 30 k-points): 15 s on 16 vCPUs (Intel Xeon).", "r²SCAN single point with band energies, 2 runs (18 atoms, 16 k-points): 24 s (bands at 7 k-points) and 58 s (bands at 20 k-points) on 4 vCPUs (Intel Xeon).", "r²SCAN+SOC single point with band energies (18 atoms, 16 k-points, with a search for the band edges over many further k-points): 1.7 min on 16 vCPUs (Intel Xeon).", "Together these used 41 vCPU-minutes."]}}